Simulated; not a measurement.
{"formula": "Ag2Ga2SeS3", "space_group": "C2", "property": "doping limits", "method": {"name": "r²SCAN supercells of the charged native defects, at one k-point, corrected for their size, and set against HSE06's band edges", "program": "VASP 6.6.1, with our DFT code for the band edges and the permittivity, and pydefect 0.10.1 for the correction", "known_error": "Where two crystals' limits differed by 0.75 eV or more, the one with the lower value had reached the higher measured carrier density in 26 of 26 p-type pairs, mostly against three oxides, and 36 of 47 n-type ones, and in wide gaps the limits can be too hopeful by 0.7 eV or more."}, "notes": ["The limits are from vacancies of Ag, Ga, Se and S; interstitial Ag, Ga, Se and S; the antisites S on Ag, S on Ga, Se on Ag, Se on Ga, Ag on S, Ag on Se, Ga on S, Ga on Se, Ga on Ag and Ag on Ga. Net charges are in brackets, with any spin. With its electrons paired, each is taken at its usual charges, or, if it has none, at growing charges of both signs, up to one that is too great for it, and beyond 4 only as far as its ions' full charges lead. Unpaired electrons are tried where one of those states has a level for them. A listed state needn't be the defect's stable one anywhere in the gap, and at a high charge may include carriers that the host traps beside it. The supercell has 48 atoms, and its images lie 10.6 Å apart. There, at one mean-value k-point, away from Γ, VASP relaxed 111 defect structures with PBEsol, and then, with r²SCAN, each defect's best at each charge that it held. A relaxation stops, often at its first step in the second functional, once it is predicted to gain under 4 meV more in the first or 8 meV in the second, and that gain is counted. One that runs out of steps may have up to 50 meV left. The size correction (after Kumagai and Oba) uses a static permittivity of 9.4 to 9.6 by axis.", "A limit is the Fermi level at which the first of these native defects costs nothing, and says nothing of whether a dopant dissolves or is shallow.", "The remaining notes are on the crystal's structure and ground state.", "r²SCAN puts Cu's and Ag's filled d levels too high, so such a compound's gap is typically 0.6 to 1.1 eV too narrow, and can close."], "values": {"host_band_gap_eV": 2.03, "p_type_limit_above_valence_band_eV": -0.02, "n_type_limit_below_conduction_band_eV": 0.52, "growth_for_these_limits": "the best for each doping"}, "structure": {"cell": {"a": 11.988, "b": 5.763, "c": 5.877, "beta": 118.54}, "sites": [["Ag", "4c", 0.135, 0, 0.871], ["Ga", "4c", 0.126, 0.4825, 0.3803], ["Se", "2a", 0, 0.7101, 0], ["S", "2b", 0, 0.2732, 0.5], ["S", "4c", 0.249, 0.2322, 0.2919]], "relaxed_in": "r²SCAN", "starting_structure": "a calculated one from the Materials Project"}, "ground_state": {"method": "r²SCAN", "program": "our DFT code", "energy_above_hull_meV_per_atom": 3, "magnetic_order": "none"}, "notes_on_the_results": {"notes": ["Aligned by the mean electrostatic potential, HSE06's valence-band top lies 0.45 eV below r²SCAN's, and its conduction-band bottom 0.22 eV above r²SCAN's, whose gap is 1.36 eV with the supercell's settings. The chemical potentials are bounded by the crystal's competing phases, calculated in our DFT code with r²SCAN at 0 K. Any lower form of its own formula is ignored. These energies put the crystal 3 meV per atom above its competing phases of other formulas, which is within the functional's error, so it is taken as level with them, which narrows the chemical potentials' range or fixes them.", "p-type limit: −0.02 eV, counted from the valence-band top into the gap, and so inside the band. Only with the Fermi level there would Ga on Ag (2+) cost nothing. By HSE06's edges that is too near the edge to tell whether p-type doping is hindered. This is with chemical potentials, counted from the elements at 0 K, of −0.20 eV for Ag, −1.90 eV for Ga, −0.03 eV for Se and −0.22 eV for S, in equilibrium with solid AgGaS₂ from the Materials Project, solid AgGaSe₂ from the Materials Project, solid AgSe₂ (structure by analogy) and solid Ag₉GaSe₆ from the Materials Project. The limit depends on how stable solid AgSe₂ really is, for which only a predicted structure was used.", "In that growth, with the Fermi level at the valence-band top, the formation energies, in the order in which the donors would pin it, are 0.04 eV for Ga on Ag (2+), 0.40 eV for interstitial Ag (+), 1.00 eV for the S vacancy (2+), 1.64 eV for interstitial Ga (3+), 1.17 eV for the Se vacancy (2+), 1.92 eV for Ag on S (3+), 2.09 eV for Ag on Se (3+), 1.88 eV for Se on Ag (2+, spin 1/2), 2.92 eV for Ga on S (3+), 3.16 eV for Ga on Se (3+), 2.17 eV for interstitial Ga (2+, spin 1/2), 2.54 eV for Ag on S (2+, spin 1/2), 1.29 eV for Se on Ag (+), 2.63 eV for S on Ga (2+, spin 1/2), 1.35 eV for Ga on Ag (+, spin 1/2), 2.76 eV for Ag on Se (2+, spin 1/2), 1.51 eV for Se on Ga (+), 1.59 eV for S on Ag (+), 1.79 eV for Ag on S (+), 3.80 eV for Ga on S (2+, spin 1/2), 1.94 eV for Ag on Se (+), 3.90 eV for Ga on Se (2+, spin 1/2), 2.34 eV for S on Ga (+), 2.54 eV for the S vacancy (+, spin 1/2), 2.69 eV for the Se vacancy (+, spin 1/2), 2.83 eV for interstitial Ga (+), 3.50 eV for Ga on Se (+) and 3.51 eV for Ga on S (+). Where a defect costs more at a greater charge, by these energies it never takes that charge with the Fermi level in the gap. Ga on Ag (2+) has 3 S at 2.36 Å and 1 Se at 2.44 Å, where Ag had 3 S at 2.55 Å and 1 Se at 2.68 Å.", "n-type limit: 0.52 eV, counted from the conduction-band bottom into the gap. With the Fermi level there, the Ag vacancy (−) costs nothing. This is with chemical potentials, counted from the elements at 0 K, of 0.00 eV for Ag, −1.31 eV for Ga, −0.43 eV for Se and −0.61 eV for S, in equilibrium with elemental Ag, solid AgGaS₂ from the Materials Project, solid AgGaSe₂ from the Materials Project and solid Ag₉GaSe₆ from the Materials Project.", "In that growth, with the Fermi level at the conduction-band bottom, the formation energies, in the order in which the acceptors would pin it, are −0.52 eV for the Ag vacancy (−), −0.18 eV for Ag on Ga (2−), 0.42 eV for the Ga vacancy (3−), 0.91 eV for the Ga vacancy (2−, spin 1/2), 0.56 eV for Ag on Ga (−, spin 1/2), 1.47 eV for the S vacancy (2−), 1.49 eV for the Se vacancy (2−), 2.36 eV for interstitial S (2−), 3.71 eV for Ag on S (3−), 3.78 eV for Ag on Se (3−), 2.81 eV for interstitial Se (2−), 1.44 eV for the S vacancy (−, spin 1/2), 2.93 eV for Ag on Se (2−, spin 1/2), 4.44 eV for Ga on Se (3−), 3.02 eV for Ag on S (2−, spin 1/2), 1.60 eV for the Se vacancy (−, spin 1/2), 5.32 eV for Ga on S (3−), 3.72 eV for Ga on S (2−, spin 1/2), 3.74 eV for Ga on Se (2−, spin 1/2), 2.21 eV for Ag on S (−), 2.28 eV for Ag on Se (−), 2.53 eV for interstitial S (−, spin 1/2), 2.87 eV for interstitial Se (−, spin 1/2), 3.12 eV for Ga on S (−) and 3.39 eV for Ga on Se (−). Where a defect costs more at a greater charge, by these energies it never takes that charge with the Fermi level in the gap. Around the Ag vacancy (−), its 3 nearest S (at first 2.55 Å away) move about 0.1 Å inwards, and its nearest Se (at first 2.68 Å away) moves about 0.2 Å inwards.", "S on Ag (3+), S on Ag (2+), S on Ga (3+), Se on Ag (3+), Se on Ga (3+), Se on Ga (2+), Ga on S (5+), Ga on S (4+), Ga on Se (5+) and Ga on Se (4+) are left out, since each doesn't hold that charge here, and takes electrons from the valence band or from distant atoms. Whether a defect holds a charge was tested only in PBEsol or r²SCAN, so a state that is left out might be held with the Fermi level between r²SCAN's band edge and HSE06's. The p-type limit lies beyond r²SCAN's own band edge, so such a state could pin the Fermi level sooner. A hole or an electron in a wide orbital that is made of a band's own states is taken to move with that band's edge from r²SCAN to HSE06. The formation energies above include that change, which is 0.45 eV for S on Ga (2+, spin 1/2), 0.45 eV for Se on Ag (2+, spin 1/2), 0.45 eV for Ag on S (2+, spin 1/2), 0.45 eV for Ag on Se (2+, spin 1/2), 0.45 eV for Ga on S (2+, spin 1/2) and 0.43 eV for Ga on S (3−)."]}, "run_times": {"this_property": ["Our DFT code, r²SCAN single point (8 atoms, 60 k-points): 12 s on 4 vCPUs (AMD EPYC).", "Our DFT code, HSE06 single point with band energies (8 atoms, 100 k-points, bands at 3 k-points): 99 s on 16 vCPUs (AMD EPYC).", "Our DFT code, r²SCAN single point with band energies (8 atoms, 5×5×5 k-mesh, bands at 4 k-points): 16 s on 4 vCPUs (AMD EPYC).", "Our DFT code, r²SCAN DFPT Γ-point phonons, permittivity and Born charges with their ground state (8 atoms, 128 k-points, 726-point k-mesh for the density and further k-points of its own for the field's response): 2.3 min on 16 vCPUs (AMD EPYC).", "pydefect, finite-size charge corrections, 165 runs: 2 to 4 s each on 4 vCPUs, summing to 8.0 min.", "Its runs, timed or not, include those on the perfect crystal, and any on an element, but not those behind its hull of competing phases."]}}